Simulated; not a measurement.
{"formula": "AgInTe2", "space_group": "I-42d", "property": "Bader charges", "method": {"name": "r²SCAN+rVV10, with Bader's analysis of the density", "program": "our DFT code", "known_error": "In our tests on over 100 crystals, our DFT code's and VASP's mean charges of an element differed by 0.01 e in the median, and by about 0.3 e at most, in perchlorates, where our DFT code's match a calculation with all the electrons."}, "notes": ["A Bader charge is not an oxidation state: in a salt it's usually smaller, and in an alloy it also counts how the atoms share the space.", "Our own script averages the atoms' charges, and gives any maximum of the density on a bond between two like atoms of a non-metal or metalloid to those atoms.", "The values leave out spin–orbit coupling.", "The remaining notes are on the crystal's structure and ground state.", "r²SCAN+rVV10 puts Cu's and Ag's filled d levels too high, so such a compound's gap is typically 0.6 to 1.1 eV too narrow, and can close.", "With spin–orbit coupling a gap in r²SCAN+rVV10 is usually too narrow, so it needn't be nearer the real one than the gap without."], "values": {"mean_charges_e": {"Ag": 0.14, "In": 0.83, "Te": -0.49}, "mean_basin_volumes_Å3": {"Ag": 25.5, "In": 24.8, "Te": 41.8}}, "structure": {"cell": {"a": 6.481, "c": 12.74}, "sites": [["Ag", "4a", 0, 0, 0], ["In", "4b", 0, 0, 0.5], ["Te", "8d", 0.2459, 0.25, 0.125]], "relaxed_in": "r²SCAN+rVV10", "starting_structure": "a measured one from the Crystallography Open Database"}, "ground_state": {"method": "r²SCAN+rVV10", "program": "our DFT code", "energy_above_hull_meV_per_atom": 0, "magnetic_order": "none"}, "run_times": {"this_property": ["Our DFT code, r²SCAN+rVV10 single point with Bader charges (8 atoms, 147 k-points): 40 s on 4 vCPUs (Intel Xeon)."]}}